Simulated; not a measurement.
{"material": "amorphous Zr₀.₇Er₀.₃O₁.₈₅ on 4H-SiC", "family": "amorphous insulators on GaN and silicon carbide", "design": {"channel": "4H-SiC", "host": "Zr", "guest": "Er", "share": 0.3, "nitrogen": 0}, "what": "one periodic stack of amorphous Zr₀.₇Er₀.₃O₁.₈₅ and 4H-SiC(0001), with two interfaces", "formula": "Er10Zr23C120H24O73Si120", "method": "Quenched from the melt with the learned potential PET-MAD, and partly relaxed in r²SCAN (our DFT code) with the channel's inner planes held. The barriers use this stack's line-up, HSE06 edges for the channel, and dielectric-dependent PBE0 edges for the vibrating glass. The channel is two mirrored halves, whose backs are capped with hydrogen and face each other across a gap.", "check_against_measurements": {"summary": "Barriers for holes were compared with 18 photoemission values from three groups, mostly of simple oxides on GaN. A change of insulator within one group's values was 0.63 eV off, against 1.03 eV for predicting no change, but among the metal oxides alone it was hardly better than predicting no change. Barriers for electrons failed the same check (1.6 eV off, no better than no change), and oxynitrides, the interface's own dipole and the other properties are unchecked.", "properties": {"barrier for holes": {"bar": "missed, with an error in a change of 0.63 eV, where 0.5 was allowed and predicting no change gives 1.03", "least_change_taken_as_resolved": "0.65 eV"}}, "failed": {"barrier for electrons": "an error in a change of 1.63 eV, against a bar of 0.50 and 1.60 for predicting no change"}}, "known_limit": "Against 12 measured cases on GaN and SiC, ten of this method's conduction edges were within about 0.8 eV, as often high as low. MgO's was about 3 eV too low, and that of an oxide of Al and Ti 1.5 eV too high. So a change in the barrier for electrons between insulators was no better than predicting none. Where our DFT code holds a lanthanide's 4f shell in the core, it uses pslibrary's PAW files with an added f projector. That projector was set by agreement with VASP, so a repeat in VASP isn't wholly independent.", "caveats": ["The learned potential treated Er as Y. DFT has Er with its 4f shell in the core, so the edges leave out any 4f levels.", "By our own rule, a cell is partly crystallised if its cations' strongest Bragg peak is over half a perfect crystal's. Glassy ones have 0.15 to 0.4 of it, and some lie between.", "The hybrid's gaps of these glasses can miss those of real films by about 2 eV either way. Silica's is 9.9 eV against a measured 8.9 (Afanas'ev and Stesmans, 2000), and MgO's barriers on GaN are 2.3 eV for holes and 0.1 for electrons, against a measured 1.2 and 2.8 (Supardan and colleagues, 2019)."], "quench_ps": 13.8, "partly_crystallised": false, "strongest_bragg_peak_of_the_cations": 0.346, "barriers_ev": {"electrons": 0.437, "holes": 2.2}, "r2scan_gap_at_one_k_point_ev": 2.815, "largest_force_left_ev_angstrom": 0.095, "structure_from_learned_potential": {"lattice_angstrom": [[9.228, 5.328, 0.0], [-9.228, 5.328, 0.0], [0.0, 0.0, 44.063]], "sites_fractional": [["Si", 0.0001, 0.5004, 0.6235], ["Si", 0.1658, 0.8321, 0.6228], ["Si", 0.9997, 0.001, 0.622], ["Si", 0.167, 0.3334, 0.6224], ["Si", 0.3346, 0.6657, 0.6224], ["Si", 0.3329, 0.1651, 0.6223], ["Si", 0.4967, 0.4991, 0.6205], ["Si", 0.6671, 0.8326, 0.6217], ["Si", 0.5006, 0.998, 0.6233], ["Si", 0.6606, 0.3363, 0.6221], ["Si", 0.832, 0.6674, 0.6225], ["Si", 0.8331, 0.1664, 0.622], ["C", 0.1669, 0.666, 0.6086], ["C", 0.3331, 0.9982, 0.6085], ["C", 0.1667, 0.1669, 0.6081], ["C", 0.3309, 0.4995, 0.6075], ["C", 0.4995, 0.8322, 0.6078], ["C", 0.496, 0.3325, 0.6069], ["C", 0.6661, 0.6654, 0.6074], ["C", 0.8332, 0.0003, 0.6076], ["C", 0.6655, 0.1686, 0.6088], ["C", 0.833, 0.5005, 0.6087], ["C", 0.9997, 0.8334, 0.6083], ["C", 0.0003, 0.3341, 0.6084], ["Si", 0.1667, 0.6665, 0.5653], ["Si", 0.3333, 0.9995, 0.5653], ["Si", 0.1667, 0.1668, 0.5651], ["Si", 0.3326, 0.5, 0.5647], ["Si", 0.4996, 0.8331, 0.565], ["Si", 0.4992, 0.3329, 0.5645], ["Si", 0.6667, 0.6665, 0.5647], ["Si", 0.8332, 0.0001, 0.5649], ["Si", 0.6663, 0.1669, 0.5654], ["Si", 0.8335, 0.5001, 0.5653], ["Si", 0.9999, 0.8332, 0.5651], ["Si", 0.0001, 0.3337, 0.5652], ["C", 0.1667, 0.5, 0.5506], ["C", 0.3333, 0.8333, 0.5506], ["C", 0.1667, 1.0, 0.5506], ["C", 0.3333, 0.3333, 0.5506], ["C", 0.5, 0.6667, 0.5506], ["C", 0.5, 0.1667, 0.5506], ["C", 0.6667, 0.5, 0.5506], ["C", 0.8333, 0.8333, 0.5506], ["C", 0.6667, 1.0, 0.5506], ["C", 0.8333, 0.3333, 0.5506], ["C", 0.0, 0.6667, 0.5506], ["C", 0.0, 0.1667, 0.5506], ["Si", 0.1667, 0.5, 0.5077], ["Si", 0.3333, 0.8333, 0.5077], ["Si", 0.1667, 1.0, 0.5077], ["Si", 0.3333, 0.3333, 0.5077], ["Si", 0.5, 0.6667, 0.5077], ["Si", 0.5, 0.1667, 0.5077], ["Si", 0.6667, 0.5, 0.5077], ["Si", 0.8333, 0.8333, 0.5077], ["Si", 0.6667, 1.0, 0.5077], ["Si", 0.8333, 0.3333, 0.5077], ["Si", 0.0, 0.6667, 0.5077], ["Si", 0.0, 0.1667, 0.5077], ["C", 0.1667, 0.6667, 0.4933], ["C", 0.3333, 0.0, 0.4933], ["C", 0.1667, 0.1667, 0.4933], ["C", 0.3333, 0.5, 0.4933], ["C", 0.5, 0.8333, 0.4933], ["C", 0.5, 0.3333, 0.4933], ["C", 0.6667, 0.6667, 0.4933], ["C", 0.8333, 0.0, 0.4933], ["C", 0.6667, 0.1667, 0.4933], ["C", 0.8333, 0.5, 0.4933], ["C", 0.0, 0.8333, 0.4933], ["C", 0.0, 0.3333, 0.4933], ["Si", 0.1667, 0.6667, 0.4505], ["Si", 0.3333, 0.0, 0.4505], ["Si", 0.1667, 0.1667, 0.4505], ["Si", 0.3333, 0.5, 0.4505], ["Si", 0.5, 0.8333, 0.4505], ["Si", 0.5, 0.3333, 0.4505], ["Si", 0.6667, 0.6667, 0.4505], ["Si", 0.8333, 0.0, 0.4505], ["Si", 0.6667, 0.1667, 0.4505], ["Si", 0.8333, 0.5, 0.4505], ["Si", 0.0, 0.8333, 0.4505], ["Si", 0.0, 0.3333, 0.4505], ["C", 1.0, 0.5, 0.4363], ["C", 0.1667, 0.8333, 0.4363], ["C", 0.0, 0.0, 0.4363], ["C", 0.1667, 0.3333, 0.4363], ["C", 0.3333, 0.6667, 0.4363], ["C", 0.3333, 0.1667, 0.4363], ["C", 0.5, 0.5, 0.4363], ["C", 0.6667, 0.8333, 0.4363], ["C", 0.5, 1.0, 0.4363], ["C", 0.6667, 0.3333, 0.4363], ["C", 0.8333, 0.6667, 0.4363], ["C", 0.8333, 0.1667, 0.4363], ["Si", 1.0, 0.5, 0.3934], ["Si", 0.1667, 0.8333, 0.3934], ["Si", 0.0, 0.0, 0.3934], ["Si", 0.1667, 0.3333, 0.3934], ["Si", 0.3333, 0.6667, 0.3934], ["Si", 0.3333, 0.1667, 0.3934], ["Si", 0.5, 0.5, 0.3934], ["Si", 0.6667, 0.8333, 0.3934], ["Si", 0.5, 1.0, 0.3934], ["Si", 0.6667, 0.3333, 0.3934], ["Si", 0.8333, 0.6667, 0.3934], ["Si", 0.8333, 0.1667, 0.3934], ["C", 0.1667, 0.6667, 0.3791], ["C", 0.3333, 0.0, 0.3791], ["C", 0.1667, 0.1667, 0.3791], ["C", 0.3333, 0.5, 0.3791], ["C", 0.5, 0.8333, 0.3791], ["C", 0.5, 0.3333, 0.3791], ["C", 0.6667, 0.6667, 0.3791], ["C", 0.8333, 0.0, 0.3791], ["C", 0.6667, 0.1667, 0.3791], ["C", 0.8333, 0.5, 0.3791], ["C", 0.0, 0.8333, 0.3791], ["C", 0.0, 0.3333, 0.3791], ["H", 0.1667, 0.6667, 0.3548], ["H", 0.3333, 0.0, 0.3548], ["H", 0.1667, 0.1667, 0.3548], ["H", 0.3333, 0.5, 0.3548], ["H", 0.5, 0.8333, 0.3548], ["H", 0.5, 0.3333, 0.3548], ["H", 0.6667, 0.6667, 0.3548], ["H", 0.8333, 0.0, 0.3548], ["H", 0.6667, 0.1667, 0.3548], ["H", 0.8333, 0.5, 0.3548], ["H", 0.0, 0.8333, 0.3548], ["H", 0.0, 0.3333, 0.3548], ["Si", 0.0007, 0.5035, 0.9988], ["Si", 0.1657, 0.8364, 0.9998], ["Si", 0.0071, 0.0103, 0.0002], ["Si", 0.1636, 0.337, 0.9978], ["Si", 0.3366, 0.6704, 0.9996], ["Si", 0.3411, 0.1745, 0.9982], ["Si", 0.501, 0.5032, 0.9987], ["Si", 0.6669, 0.8378, 0.0019], ["Si", 0.4969, 0.0003, 0.0019], ["Si", 0.67, 0.3378, 0.0005], ["Si", 0.8318, 0.6741, 0.9997], ["Si", 0.8267, 0.1641, 0.0], ["C", 0.1675, 0.6696, 0.0136], ["C", 0.3312, 0.0035, 0.0138], ["C", 0.1728, 0.1749, 0.0133], ["C", 0.3329, 0.5008, 0.0129], ["C", 0.5005, 0.8358, 0.0155], ["C", 0.5037, 0.3389, 0.0138], ["C", 0.6652, 0.6692, 0.0142], ["C", 0.8362, 0.0036, 0.0143], ["C", 0.665, 0.1687, 0.0148], ["C", 0.836, 0.5073, 0.0132], ["C", 0.0001, 0.8383, 0.0139], ["C", 0.9961, 0.3336, 0.013], ["Si", 0.1667, 0.667, 0.0567], ["Si", 0.3325, 0.0007, 0.057], ["Si", 0.1683, 0.1686, 0.0566], ["Si", 0.3331, 0.4996, 0.0564], ["Si", 0.4998, 0.8333, 0.0577], ["Si", 0.5002, 0.3342, 0.0568], ["Si", 0.6661, 0.6665, 0.0572], ["Si", 0.8342, 0.0009, 0.0573], ["Si", 0.6666, 0.1672, 0.0574], ["Si", 0.8341, 0.5016, 0.0567], ["Si", 1.0, 0.8341, 0.057], ["Si", 0.9995, 0.3335, 0.0565], ["C", 0.1667, 0.5, 0.0713], ["C", 0.3333, 0.8333, 0.0713], ["C", 0.1667, 1.0, 0.0713], ["C", 0.3333, 0.3333, 0.0713], ["C", 0.5, 0.6667, 0.0713], ["C", 0.5, 0.1667, 0.0713], ["C", 0.6667, 0.5, 0.0713], ["C", 0.8333, 0.8333, 0.0713], ["C", 0.6667, 1.0, 0.0713], ["C", 0.8333, 0.3333, 0.0713], ["C", 0.0, 0.6667, 0.0713], ["C", 0.0, 0.1667, 0.0713], ["Si", 0.1667, 0.5, 0.1143], ["Si", 0.3333, 0.8333, 0.1143], ["Si", 0.1667, 1.0, 0.1143], ["Si", 0.3333, 0.3333, 0.1143], ["Si", 0.5, 0.6667, 0.1143], ["Si", 0.5, 0.1667, 0.1143], ["Si", 0.6667, 0.5, 0.1143], ["Si", 0.8333, 0.8333, 0.1143], ["Si", 0.6667, 1.0, 0.1143], ["Si", 0.8333, 0.3333, 0.1143], ["Si", 0.0, 0.6667, 0.1143], ["Si", 0.0, 0.1667, 0.1143], ["C", 0.1667, 0.6667, 0.1286], ["C", 0.3333, 0.0, 0.1286], ["C", 0.1667, 0.1667, 0.1286], ["C", 0.3333, 0.5, 0.1286], ["C", 0.5, 0.8333, 0.1286], ["C", 0.5, 0.3333, 0.1286], ["C", 0.6667, 0.6667, 0.1286], ["C", 0.8333, 0.0, 0.1286], ["C", 0.6667, 0.1667, 0.1286], ["C", 0.8333, 0.5, 0.1286], ["C", 0.0, 0.8333, 0.1286], ["C", 0.0, 0.3333, 0.1286], ["Si", 0.1667, 0.6667, 0.1714], ["Si", 0.3333, 0.0, 0.1714], ["Si", 0.1667, 0.1667, 0.1714], ["Si", 0.3333, 0.5, 0.1714], ["Si", 0.5, 0.8333, 0.1714], ["Si", 0.5, 0.3333, 0.1714], ["Si", 0.6667, 0.6667, 0.1714], ["Si", 0.8333, 0.0, 0.1714], ["Si", 0.6667, 0.1667, 0.1714], ["Si", 0.8333, 0.5, 0.1714], ["Si", 0.0, 0.8333, 0.1714], ["Si", 0.0, 0.3333, 0.1714], ["C", 1.0, 0.5, 0.1856], ["C", 0.1667, 0.8333, 0.1856], ["C", 0.0, 0.0, 0.1856], ["C", 0.1667, 0.3333, 0.1856], ["C", 0.3333, 0.6667, 0.1856], ["C", 0.3333, 0.1667, 0.1856], ["C", 0.5, 0.5, 0.1856], ["C", 0.6667, 0.8333, 0.1856], ["C", 0.5, 1.0, 0.1856], ["C", 0.6667, 0.3333, 0.1856], ["C", 0.8333, 0.6667, 0.1856], ["C", 0.8333, 0.1667, 0.1856], ["Si", 1.0, 0.5, 0.2286], ["Si", 0.1667, 0.8333, 0.2286], ["Si", 0.0, 0.0, 0.2286], ["Si", 0.1667, 0.3333, 0.2286], ["Si", 0.3333, 0.6667, 0.2286], ["Si", 0.3333, 0.1667, 0.2286], ["Si", 0.5, 0.5, 0.2286], ["Si", 0.6667, 0.8333, 0.2286], ["Si", 0.5, 1.0, 0.2286], ["Si", 0.6667, 0.3333, 0.2286], ["Si", 0.8333, 0.6667, 0.2286], ["Si", 0.8333, 0.1667, 0.2286], ["C", 0.1667, 0.6667, 0.2429], ["C", 0.3333, 0.0, 0.2429], ["C", 0.1667, 0.1667, 0.2429], ["C", 0.3333, 0.5, 0.2429], ["C", 0.5, 0.8333, 0.2429], ["C", 0.5, 0.3333, 0.2429], ["C", 0.6667, 0.6667, 0.2429], ["C", 0.8333, 0.0, 0.2429], ["C", 0.6667, 0.1667, 0.2429], ["C", 0.8333, 0.5, 0.2429], ["C", 0.0, 0.8333, 0.2429], ["C", 0.0, 0.3333, 0.2429], ["H", 0.1667, 0.6667, 0.2672], ["H", 0.3333, 0.0, 0.2672], ["H", 0.1667, 0.1667, 0.2672], ["H", 0.3333, 0.5, 0.2672], ["H", 0.5, 0.8333, 0.2672], ["H", 0.5, 0.3333, 0.2672], ["H", 0.6667, 0.6667, 0.2672], ["H", 0.8333, 0.0, 0.2672], ["H", 0.6667, 0.1667, 0.2672], ["H", 0.8333, 0.5, 0.2672], ["H", 0.0, 0.8333, 0.2672], ["H", 0.0, 0.3333, 0.2672], ["O", 0.35, 0.2349, 0.7689], ["O", 0.8337, 0.8651, 0.9112], ["Er", 0.1315, 0.4288, 0.8586], ["Zr", 0.5318, 0.8455, 0.6895], ["O", 0.6678, 0.5438, 0.9048], ["Zr", 0.8977, 0.0911, 0.8059], ["O", 0.1471, 0.332, 0.9604], ["O", 0.4232, 0.307, 0.8971], ["O", 0.9247, 0.9182, 0.7822], ["O", 0.4563, 0.3851, 0.8215], ["O", 0.6487, 0.6584, 0.7768], ["O", 0.0742, 0.204, 0.7801], ["O", 0.2272, 0.0282, 0.7192], ["O", 0.8418, 0.1717, 0.6592], ["Zr", 0.6528, 0.5521, 0.6907], ["O", 0.0044, 0.5016, 0.9614], ["O", 0.6663, 0.8309, 0.6583], ["O", 0.3574, 0.8255, 0.7099], ["O", 0.3019, 0.487, 0.7734], ["O", 0.6, 0.9509, 0.8533], ["Zr", 0.6835, 0.1167, 0.753], ["Er", 0.9436, 0.3139, 0.9295], ["O", 0.546, 0.7846, 0.9108], ["Zr", 0.87, 0.5824, 0.7486], ["Zr", 0.5851, 0.319, 0.9242], ["O", 0.3589, 0.5164, 0.8759], ["O", 0.9084, 0.6451, 0.7941], ["O", 0.2806, 0.6678, 0.8356], ["Er", 0.2327, 0.231, 0.9282], ["O", 0.7163, 0.9698, 0.7809], ["Zr", 0.6195, 0.9794, 0.9351], ["O", 0.0704, 0.2438, 0.8987], ["O", 0.3374, 0.6611, 0.6605], ["O", 0.389, 0.0497, 0.8537], ["O", 0.6475, 0.3495, 0.6592], ["Zr", 0.096, 0.3839, 0.7535], ["Zr", 0.7601, 0.8477, 0.75], ["O", 0.9039, 0.2623, 0.7257], ["O", 0.7993, 0.7097, 0.7226], ["O", 0.8996, 0.9533, 0.8415], ["Zr", 0.325, 0.4534, 0.6942], ["O", 0.7608, 0.3545, 0.8962], ["Er", 0.7994, 0.7395, 0.8197], ["Er", 0.993, 0.1575, 0.6927], ["O", 0.6813, 0.9534, 0.7229], ["O", 0.0433, 0.697, 0.7199], ["Zr", 0.213, 0.9082, 0.8765], ["O", 0.6917, 0.4044, 0.7726], ["Zr", 0.4498, 0.7438, 0.864], ["Zr", 0.9046, 0.5578, 0.8765], ["O", 0.7735, 0.1023, 0.9011], ["O", 0.1899, 0.5183, 0.7148], ["Zr", 0.4169, 0.1617, 0.6999], ["Zr", 0.9942, 0.858, 0.9354], ["Er", 0.1898, 0.6757, 0.9327], ["O", 0.6654, 0.8445, 0.9643], ["Zr", 0.9168, 0.0513, 0.8809], ["O", 0.3372, 0.1609, 0.6592], ["Er", 0.0051, 0.8527, 0.6928], ["O", 0.9432, 0.2087, 0.8459], ["O", 0.8255, 0.6973, 0.9616], ["O", 0.4924, 0.9906, 0.9651], ["O", 0.2024, 0.9522, 0.7893], ["O", 0.1273, 0.0156, 0.9019], ["O", 0.0263, 0.7269, 0.9066], ["O", 0.7478, 0.5367, 0.8466], ["O", 0.5061, 0.9892, 0.6601], ["O", 0.4625, 0.3692, 0.7095], ["O", 0.5999, 0.6847, 0.8489], ["Er", 0.1383, 0.721, 0.8058], ["O", 0.0611, 0.7792, 0.8481], ["O", 0.1502, 0.8305, 0.9621], ["O", 0.6473, 0.2509, 0.8321], ["O", 0.182, 0.2838, 0.7221], ["O", 0.5152, 0.5142, 0.9609], ["O", 0.028, 0.0248, 0.9627], ["O", 0.5347, 0.1106, 0.9118], ["O", 0.9803, 0.4989, 0.8391], ["O", 0.0241, 0.5224, 0.7695], ["O", 0.4888, 0.4983, 0.6576], ["O", 0.7558, 0.4626, 0.7133], ["O", 0.597, 0.1623, 0.7143], ["Zr", 0.1801, 0.6766, 0.6913], ["Zr", 0.6165, 0.1289, 0.8687], ["O", 0.8258, 0.6713, 0.6602], ["O", 0.1561, 0.8203, 0.6603], ["O", 0.3161, 0.8089, 0.8928], ["O", 0.1728, 0.3337, 0.6602], ["Zr", 0.4605, 0.4517, 0.7782], ["Er", 0.7991, 0.3185, 0.6874], ["Er", 0.4225, 0.1412, 0.8057], ["O", 0.5136, 0.0605, 0.7755], ["O", 0.519, 0.6436, 0.7075], ["O", 0.0583, 0.5, 0.8974], ["O", 0.8016, 0.1423, 0.9625], ["Zr", 0.5247, 0.4785, 0.8634], ["O", 0.6806, 0.3414, 0.9635], ["O", 0.0013, 0.0042, 0.6592], ["O", 0.9621, 0.9888, 0.7263], ["Zr", 0.1438, 0.0624, 0.7594], ["Zr", 0.6419, 0.6846, 0.9322], ["Zr", 0.8119, 0.4045, 0.8071], ["O", 0.0022, 0.502, 0.6611], ["O", 0.343, 0.6759, 0.9631], ["O", 0.8443, 0.2468, 0.7874], ["O", 0.3631, 0.1926, 0.961]]}, "structure_after_r2scan": {"lattice_angstrom": [[9.228, 5.328, 0.0], [-9.228, 5.328, 0.0], [0.0, 0.0, 44.063]], "sites_fractional": [["Si", 0.9998, 0.4974, 0.6235], ["Si", 0.1654, 0.8292, 0.6229], ["Si", 0.9998, 0.9976, 0.622], ["Si", 0.1669, 0.3304, 0.6224], ["Si", 0.3353, 0.6643, 0.6221], ["Si", 0.3327, 0.1634, 0.6218], ["Si", 0.4977, 0.4967, 0.6206], ["Si", 0.667, 0.8324, 0.6214], ["Si", 0.4993, 0.9981, 0.624], ["Si", 0.6626, 0.334, 0.6222], ["Si", 0.8313, 0.6648, 0.6225], ["Si", 0.8346, 0.1635, 0.6221], ["C", 0.1669, 0.6637, 0.6087], ["C", 0.3324, 0.9962, 0.6085], ["C", 0.1663, 0.1646, 0.608], ["C", 0.3317, 0.4975, 0.6077], ["C", 0.4996, 0.8325, 0.6081], ["C", 0.4977, 0.3307, 0.607], ["C", 0.6659, 0.6646, 0.6077], ["C", 0.8341, 0.9983, 0.6075], ["C", 0.6665, 0.1663, 0.6093], ["C", 0.8334, 0.4989, 0.6087], ["C", 0.9994, 0.8306, 0.6084], ["C", 0.0007, 0.332, 0.6084], ["Si", 0.1666, 0.666, 0.5653], ["Si", 0.3331, 0.9989, 0.5653], ["Si", 0.1665, 0.1663, 0.565], ["Si", 0.3326, 0.4994, 0.5648], ["Si", 0.4996, 0.8334, 0.5651], ["Si", 0.4996, 0.3326, 0.5646], ["Si", 0.6667, 0.6663, 0.5648], ["Si", 0.8336, 0.9999, 0.5648], ["Si", 0.6664, 0.1665, 0.5655], ["Si", 0.8335, 0.4998, 0.5653], ["Si", 0.9998, 0.8327, 0.5652], ["Si", 0.0002, 0.3333, 0.5652], ["C", 0.1667, 0.5, 0.5506], ["C", 0.3333, 0.8333, 0.5506], ["C", 0.1667, 1.0, 0.5506], ["C", 0.3333, 0.3333, 0.5506], ["C", 0.5, 0.6667, 0.5506], ["C", 0.5, 0.1667, 0.5506], ["C", 0.6667, 0.5, 0.5506], ["C", 0.8333, 0.8333, 0.5506], ["C", 0.6667, 1.0, 0.5506], ["C", 0.8333, 0.3333, 0.5506], ["C", 0.0, 0.6667, 0.5506], ["C", 0.0, 0.1667, 0.5506], ["Si", 0.1667, 0.5, 0.5077], ["Si", 0.3333, 0.8333, 0.5077], ["Si", 0.1667, 1.0, 0.5077], ["Si", 0.3333, 0.3333, 0.5077], ["Si", 0.5, 0.6667, 0.5077], ["Si", 0.5, 0.1667, 0.5077], ["Si", 0.6667, 0.5, 0.5077], ["Si", 0.8333, 0.8333, 0.5077], ["Si", 0.6667, 1.0, 0.5077], ["Si", 0.8333, 0.3333, 0.5077], ["Si", 0.0, 0.6667, 0.5077], ["Si", 0.0, 0.1667, 0.5077], ["C", 0.1667, 0.6667, 0.4933], ["C", 0.3333, 0.0, 0.4933], ["C", 0.1667, 0.1667, 0.4933], ["C", 0.3333, 0.5, 0.4933], ["C", 0.5, 0.8333, 0.4933], ["C", 0.5, 0.3333, 0.4933], ["C", 0.6667, 0.6667, 0.4933], ["C", 0.8333, 0.0, 0.4933], ["C", 0.6667, 0.1667, 0.4933], ["C", 0.8333, 0.5, 0.4933], ["C", 0.0, 0.8333, 0.4933], ["C", 0.0, 0.3333, 0.4933], ["Si", 0.1667, 0.6667, 0.4505], ["Si", 0.3333, 0.0, 0.4505], ["Si", 0.1667, 0.1667, 0.4505], ["Si", 0.3333, 0.5, 0.4505], ["Si", 0.5, 0.8333, 0.4505], ["Si", 0.5, 0.3333, 0.4505], ["Si", 0.6667, 0.6667, 0.4505], ["Si", 0.8333, 0.0, 0.4505], ["Si", 0.6667, 0.1667, 0.4505], ["Si", 0.8333, 0.5, 0.4505], ["Si", 0.0, 0.8333, 0.4505], ["Si", 0.0, 0.3333, 0.4505], ["C", 1.0, 0.5, 0.4363], ["C", 0.1667, 0.8333, 0.4363], ["C", 0.0, 0.0, 0.4363], ["C", 0.1667, 0.3333, 0.4363], ["C", 0.3333, 0.6667, 0.4363], ["C", 0.3333, 0.1667, 0.4363], ["C", 0.5, 0.5, 0.4363], ["C", 0.6667, 0.8333, 0.4363], ["C", 0.5, 1.0, 0.4363], ["C", 0.6667, 0.3333, 0.4363], ["C", 0.8333, 0.6667, 0.4363], ["C", 0.8333, 0.1667, 0.4363], ["Si", 1.0, 0.5, 0.3934], ["Si", 0.1667, 0.8333, 0.3934], ["Si", 0.0, 0.0, 0.3934], ["Si", 0.1667, 0.3333, 0.3934], ["Si", 0.3333, 0.6667, 0.3934], ["Si", 0.3333, 0.1667, 0.3934], ["Si", 0.5, 0.5, 0.3934], ["Si", 0.6667, 0.8333, 0.3934], ["Si", 0.5, 1.0, 0.3934], ["Si", 0.6667, 0.3333, 0.3934], ["Si", 0.8333, 0.6667, 0.3934], ["Si", 0.8333, 0.1667, 0.3934], ["C", 0.1667, 0.6667, 0.3791], ["C", 0.3333, 0.0, 0.3791], ["C", 0.1667, 0.1667, 0.3791], ["C", 0.3333, 0.5, 0.3791], ["C", 0.5, 0.8333, 0.3791], ["C", 0.5, 0.3333, 0.3791], ["C", 0.6667, 0.6667, 0.3791], ["C", 0.8333, 0.0, 0.3791], ["C", 0.6667, 0.1667, 0.3791], ["C", 0.8333, 0.5, 0.3791], ["C", 0.0, 0.8333, 0.3791], ["C", 0.0, 0.3333, 0.3791], ["H", 0.1667, 0.6667, 0.3548], ["H", 0.3333, 0.0, 0.3548], ["H", 0.1667, 0.1667, 0.3548], ["H", 0.3333, 0.5, 0.3548], ["H", 0.5, 0.8333, 0.3548], ["H", 0.5, 0.3333, 0.3548], ["H", 0.6667, 0.6667, 0.3548], ["H", 0.8333, 0.0, 0.3548], ["H", 0.6667, 0.1667, 0.3548], ["H", 0.8333, 0.5, 0.3548], ["H", 0.0, 0.8333, 0.3548], ["H", 0.0, 0.3333, 0.3548], ["Si", 0.0002, 0.5006, 0.9986], ["Si", 0.1651, 0.8331, 0.9996], ["Si", 0.0072, 0.0075, 0.9998], ["Si", 0.1633, 0.334, 0.9978], ["Si", 0.3354, 0.668, 0.9993], ["Si", 0.3408, 0.172, 0.9982], ["Si", 0.4998, 0.501, 0.999], ["Si", 0.6662, 0.8355, 0.0017], ["Si", 0.4972, 0.9983, 0.0015], ["Si", 0.6688, 0.3356, 0.0005], ["Si", 0.8306, 0.6709, 0.9997], ["Si", 0.8265, 0.1623, 0.9999], ["C", 0.1667, 0.6672, 0.0135], ["C", 0.3311, 0.0009, 0.0135], ["C", 0.1723, 0.1723, 0.0132], ["C", 0.3318, 0.4989, 0.0129], ["C", 0.4999, 0.8336, 0.0153], ["C", 0.5029, 0.3367, 0.0139], ["C", 0.6648, 0.6675, 0.0143], ["C", 0.8362, 0.0016, 0.0139], ["C", 0.6647, 0.167, 0.0147], ["C", 0.8355, 0.5048, 0.0131], ["C", 0.9997, 0.8358, 0.0136], ["C", 0.9961, 0.3316, 0.0129], ["Si", 0.1665, 0.6666, 0.0566], ["Si", 0.3324, 0.0002, 0.0568], ["Si", 0.1682, 0.1681, 0.0565], ["Si", 0.3328, 0.4992, 0.0564], ["Si", 0.4995, 0.8328, 0.0575], ["Si", 0.5001, 0.3338, 0.0568], ["Si", 0.666, 0.6663, 0.0572], ["Si", 0.8342, 0.0005, 0.0571], ["Si", 0.6664, 0.1667, 0.0573], ["Si", 0.834, 0.5013, 0.0566], ["Si", 0.9998, 0.8336, 0.0569], ["Si", 0.9992, 0.3329, 0.0565], ["C", 0.1667, 0.5, 0.0713], ["C", 0.3333, 0.8333, 0.0713], ["C", 0.1667, 1.0, 0.0713], ["C", 0.3333, 0.3333, 0.0713], ["C", 0.5, 0.6667, 0.0713], ["C", 0.5, 0.1667, 0.0713], ["C", 0.6667, 0.5, 0.0713], ["C", 0.8333, 0.8333, 0.0713], ["C", 0.6667, 1.0, 0.0713], ["C", 0.8333, 0.3333, 0.0713], ["C", 0.0, 0.6667, 0.0713], ["C", 0.0, 0.1667, 0.0713], ["Si", 0.1667, 0.5, 0.1143], ["Si", 0.3333, 0.8333, 0.1143], ["Si", 0.1667, 1.0, 0.1143], ["Si", 0.3333, 0.3333, 0.1143], ["Si", 0.5, 0.6667, 0.1143], ["Si", 0.5, 0.1667, 0.1143], ["Si", 0.6667, 0.5, 0.1143], ["Si", 0.8333, 0.8333, 0.1143], ["Si", 0.6667, 1.0, 0.1143], ["Si", 0.8333, 0.3333, 0.1143], ["Si", 0.0, 0.6667, 0.1143], ["Si", 0.0, 0.1667, 0.1143], ["C", 0.1667, 0.6667, 0.1286], ["C", 0.3333, 0.0, 0.1286], ["C", 0.1667, 0.1667, 0.1286], ["C", 0.3333, 0.5, 0.1286], ["C", 0.5, 0.8333, 0.1286], ["C", 0.5, 0.3333, 0.1286], ["C", 0.6667, 0.6667, 0.1286], ["C", 0.8333, 0.0, 0.1286], ["C", 0.6667, 0.1667, 0.1286], ["C", 0.8333, 0.5, 0.1286], ["C", 0.0, 0.8333, 0.1286], ["C", 0.0, 0.3333, 0.1286], ["Si", 0.1667, 0.6667, 0.1714], ["Si", 0.3333, 0.0, 0.1714], ["Si", 0.1667, 0.1667, 0.1714], ["Si", 0.3333, 0.5, 0.1714], ["Si", 0.5, 0.8333, 0.1714], ["Si", 0.5, 0.3333, 0.1714], ["Si", 0.6667, 0.6667, 0.1714], ["Si", 0.8333, 0.0, 0.1714], ["Si", 0.6667, 0.1667, 0.1714], ["Si", 0.8333, 0.5, 0.1714], ["Si", 0.0, 0.8333, 0.1714], ["Si", 0.0, 0.3333, 0.1714], ["C", 1.0, 0.5, 0.1856], ["C", 0.1667, 0.8333, 0.1856], ["C", 0.0, 0.0, 0.1856], ["C", 0.1667, 0.3333, 0.1856], ["C", 0.3333, 0.6667, 0.1856], ["C", 0.3333, 0.1667, 0.1856], ["C", 0.5, 0.5, 0.1856], ["C", 0.6667, 0.8333, 0.1856], ["C", 0.5, 1.0, 0.1856], ["C", 0.6667, 0.3333, 0.1856], ["C", 0.8333, 0.6667, 0.1856], ["C", 0.8333, 0.1667, 0.1856], ["Si", 1.0, 0.5, 0.2286], ["Si", 0.1667, 0.8333, 0.2286], ["Si", 0.0, 0.0, 0.2286], ["Si", 0.1667, 0.3333, 0.2286], ["Si", 0.3333, 0.6667, 0.2286], ["Si", 0.3333, 0.1667, 0.2286], ["Si", 0.5, 0.5, 0.2286], ["Si", 0.6667, 0.8333, 0.2286], ["Si", 0.5, 1.0, 0.2286], ["Si", 0.6667, 0.3333, 0.2286], ["Si", 0.8333, 0.6667, 0.2286], ["Si", 0.8333, 0.1667, 0.2286], ["C", 0.1667, 0.6667, 0.2429], ["C", 0.3333, 0.0, 0.2429], ["C", 0.1667, 0.1667, 0.2429], ["C", 0.3333, 0.5, 0.2429], ["C", 0.5, 0.8333, 0.2429], ["C", 0.5, 0.3333, 0.2429], ["C", 0.6667, 0.6667, 0.2429], ["C", 0.8333, 0.0, 0.2429], ["C", 0.6667, 0.1667, 0.2429], ["C", 0.8333, 0.5, 0.2429], ["C", 0.0, 0.8333, 0.2429], ["C", 0.0, 0.3333, 0.2429], ["H", 0.1667, 0.6667, 0.2672], ["H", 0.3333, 0.0, 0.2672], ["H", 0.1667, 0.1667, 0.2672], ["H", 0.3333, 0.5, 0.2672], ["H", 0.5, 0.8333, 0.2672], ["H", 0.5, 0.3333, 0.2672], ["H", 0.6667, 0.6667, 0.2672], ["H", 0.8333, 0.0, 0.2672], ["H", 0.6667, 0.1667, 0.2672], ["H", 0.8333, 0.5, 0.2672], ["H", 0.0, 0.8333, 0.2672], ["H", 0.0, 0.3333, 0.2672], ["O", 0.3556, 0.2226, 0.7692], ["O", 0.8311, 0.8576, 0.9114], ["Er", 0.1329, 0.4225, 0.8602], ["Zr", 0.5302, 0.8286, 0.6904], ["O", 0.6603, 0.5338, 0.9052], ["Zr", 0.9081, 0.0835, 0.8058], ["O", 0.1458, 0.3248, 0.9603], ["O", 0.4171, 0.2955, 0.8977], ["O", 0.9331, 0.9087, 0.7824], ["O", 0.4579, 0.3702, 0.8219], ["O", 0.6555, 0.6529, 0.7781], ["O", 0.0806, 0.1941, 0.779], ["O", 0.2314, 0.0175, 0.7178], ["O", 0.8461, 0.1652, 0.6594], ["Zr", 0.6547, 0.5315, 0.6909], ["O", 0.0052, 0.496, 0.9611], ["O", 0.6658, 0.8366, 0.6581], ["O", 0.3572, 0.8225, 0.7089], ["O", 0.313, 0.4727, 0.7711], ["O", 0.5976, 0.9414, 0.8532], ["Zr", 0.6917, 0.107, 0.753], ["Er", 0.9513, 0.3083, 0.9304], ["O", 0.545, 0.7791, 0.9106], ["Zr", 0.8791, 0.5763, 0.7486], ["Zr", 0.5808, 0.309, 0.9243], ["O", 0.359, 0.5075, 0.876], ["O", 0.9133, 0.636, 0.7947], ["O", 0.2781, 0.6559, 0.8359], ["Er", 0.2289, 0.2197, 0.9287], ["O", 0.7267, 0.9632, 0.7808], ["Zr", 0.6227, 0.9759, 0.935], ["O", 0.0722, 0.2396, 0.8998], ["O", 0.3398, 0.6604, 0.6602], ["O", 0.3892, 0.0406, 0.8531], ["O", 0.655, 0.3449, 0.6597], ["Zr", 0.1048, 0.3757, 0.753], ["Zr", 0.7682, 0.8384, 0.7505], ["O", 0.9106, 0.2521, 0.725], ["O", 0.7998, 0.6954, 0.7226], ["O", 0.8956, 0.9408, 0.8418], ["Zr", 0.3294, 0.434, 0.6941], ["O", 0.7585, 0.348, 0.896], ["Er", 0.8014, 0.7294, 0.8198], ["Er", 0.9961, 0.1474, 0.6923], ["O", 0.6801, 0.9362, 0.7235], ["O", 0.0479, 0.693, 0.7194], ["Zr", 0.2133, 0.9014, 0.8765], ["O", 0.6899, 0.4014, 0.7738], ["Zr", 0.4496, 0.7332, 0.864], ["Zr", 0.9046, 0.5476, 0.8768], ["O", 0.778, 0.0973, 0.9007], ["O", 0.1971, 0.5086, 0.7142], ["Zr", 0.4202, 0.1295, 0.6963], ["Zr", 0.9908, 0.8495, 0.9355], ["Er", 0.186, 0.67, 0.9329], ["O", 0.6642, 0.8398, 0.9641], ["Zr", 0.9223, 0.0444, 0.8811], ["O", 0.3353, 0.1586, 0.6587], ["Er", 0.0021, 0.8406, 0.6921], ["O", 0.9637, 0.2036, 0.8455], ["O", 0.8227, 0.6916, 0.9617], ["O", 0.4953, 0.9886, 0.9648], ["O", 0.2106, 0.9419, 0.7888], ["O", 0.1225, 0.0091, 0.9015], ["O", 0.0242, 0.7194, 0.9065], ["O", 0.7505, 0.5318, 0.8469], ["O", 0.4984, 0.9949, 0.6615], ["O", 0.4676, 0.3485, 0.7078], ["O", 0.5973, 0.6728, 0.8477], ["Er", 0.1402, 0.7131, 0.8062], ["O", 0.0655, 0.7706, 0.8477], ["O", 0.1485, 0.8232, 0.9618], ["O", 0.6496, 0.2416, 0.8317], ["O", 0.1831, 0.2672, 0.7217], ["O", 0.5119, 0.5107, 0.9614], ["O", 0.0303, 0.0205, 0.9623], ["O", 0.5346, 0.102, 0.9114], ["O", 0.9791, 0.4856, 0.8397], ["O", 0.0302, 0.5145, 0.7692], ["O", 0.4924, 0.4916, 0.6577], ["O", 0.7676, 0.4514, 0.7141], ["O", 0.6077, 0.1537, 0.7142], ["Zr", 0.1801, 0.665, 0.6908], ["Zr", 0.6149, 0.1195, 0.8684], ["O", 0.8239, 0.6653, 0.6604], ["O", 0.1546, 0.8136, 0.6605], ["O", 0.3105, 0.7979, 0.8927], ["O", 0.1719, 0.3265, 0.6604], ["Zr", 0.4733, 0.4398, 0.7787], ["Er", 0.8025, 0.3064, 0.6875], ["Er", 0.4256, 0.1286, 0.8053], ["O", 0.5249, 0.0557, 0.7759], ["O", 0.5183, 0.6288, 0.707], ["O", 0.0589, 0.4926, 0.8982], ["O", 0.8031, 0.1412, 0.9623], ["Zr", 0.524, 0.4686, 0.8634], ["O", 0.6777, 0.338, 0.9635], ["O", 0.0009, 0.9953, 0.6594], ["O", 0.9649, 0.9766, 0.7253], ["Zr", 0.1529, 0.0544, 0.7582], ["Zr", 0.637, 0.6762, 0.9324], ["Zr", 0.8145, 0.3953, 0.8071], ["O", 0.0008, 0.4955, 0.6613], ["O", 0.3389, 0.6717, 0.9628], ["O", 0.8507, 0.2395, 0.7876], ["O", 0.3621, 0.1885, 0.961]]}, "definitions": "The barrier for holes is the channel's valence edge less the insulator's, and that for electrons is the insulator's conduction edge less the channel's. By our own rule, the glass's valence edge passes over one filled level for every 20 anions, which in oxides usually puts it 0.2 to 0.7 eV under the highest, and with nitrogen can put it further. Its conduction edge passes over up to as many empty levels that are spread over fewer than ten atoms.", "run_times": ["r²SCAN and HSE06 on the channel's crystal in our DFT code (8 atoms): 8 s on 16 vCPUs (Intel Xeon).", "melt, quench and vibrations of the glass with PET-MAD, 6 runs (97 atoms): 1,962 to 2,021 s each on 4 vCPUs (AMD EPYC).", "r²SCAN relaxation of the glass in our DFT code, 6 runs (97 atoms): 93 to 653 s each on 16 vCPUs (AMD EPYC, Intel Xeon).", "levels of the glass in our DFT code, once with HSE06 and twice with dielectric-dependent PBE0, 6 runs (97 atoms): 244 to 417 s each on 16 vCPUs (AMD EPYC, Intel Xeon).", "melt and quench of the insulator on the channel with PET-MAD, 10 runs (274 atoms): 633 to 9,001 s each on 16 vCPUs (AMD EPYC, Intel Xeon).", "r²SCAN relaxation of the stack in our DFT code, 10 runs (370 atoms): 206 to 594 s each on 16 vCPUs (AMD EPYC, Intel Xeon)."]}